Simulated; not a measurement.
{"formula": "NaCdAlF6", "space_group": "Pnma", "property": "lattice thermal conductivity", "of": {"temperature_K": 600}, "method": {"name": "the phonons' Boltzmann equation with three-phonon, four-phonon and isotope scattering, and wave-like tunnelling between branches, on forces from r²SCAN", "program": "The DFT code, phono3py 4.13 and FourPhonon 1.3, with our own scripts for the force constants", "known_error": "In our tests near 300 K, some in PBEsol, crystals that were too anharmonic for this method or had imaginary modes came out at 0.3 to 4 times the measured value."}, "notes": ["Wavevectors q are in the reciprocal axes of the conventional cell.", "The remaining notes are on the crystal's structure and ground state.", "The gap of a halide in r²SCAN is typically 25 to 35% too narrow, by our tests."], "caution": "Some of these results are doubtful; see the notes after them.", "values": {"conductivity_W_per_m_K": null}, "structure": {"cell": {"a": 12.444, "b": 3.643, "c": 9.906}, "sites": [["Na", "4c", 0.086, 0.25, 0.175], ["Cd", "4c", 0.3799, 0.25, -0.0019], ["Al", "4c", 0.1638, 0.25, 0.8182], ["F", "4c", 0.0252, 0.25, 0.8529], ["F", "4c", 0.0415, 0.25, 0.4003], ["F", "4c", 0.1436, 0.25, 0.6366], ["F", "4c", 0.1988, 0.25, 0.9949], ["F", "4c", 0.3081, 0.25, 0.7847], ["F", "4c", 0.334, 0.25, 0.3114]], "relaxed_in": "r²SCAN", "starting_structure": "a measured one from the Crystallography Open Database"}, "ground_state": {"method": "r²SCAN", "program": "dft", "energy_above_hull_meV_per_atom": 0, "magnetic_order": "none"}, "notes_on_the_results": {"notes": ["The conductivity isn't settled, since at 600 K the calculated widths of its phonons are on average 11.6% of their frequencies, and we trust this perturbation theory only up to 8%. Without four-phonon scattering, whose calculated rates are unsure once they are so high, the mean width would be 7.7%. The fitted force constants give no imaginary phonon.", "The solution itself came to 1.38 W/(m K), as a mean over directions. That and the figures below may be far off, and count as no values. In our tests, crystals that were too anharmonic mostly came out at 0.4 to 0.9 times their measured conductivities, but CuI at 4 times. The force constants were fitted to the forces in 40 randomly displaced supercells, with Born charges found by perturbation theory with r²SCAN.", "By direction, the solution came to 1.03 W/(m K) along a, 2.10 along b and 1.00 along c.", "The heat capacity is 3.15 MJ/(m³ K). In displacements as large as classical thermal motion's, the cubic forces are 25% of the harmonic ones. The strongest bonds set that figure, which says little of a loosely held atom. Over all the modes, most of which carry little heat, the phonons' widths are on average 11.6% of their frequencies, and would be 7.7% without four-phonon scattering. Four-phonon collisions make 25% of the scattering of those that carry the heat.", "Half of the heat is carried by phonons below 54 cm⁻¹, and nine tenths below 516, in a spectrum that reaches 709. Half is carried by free paths of over 4.8 nm, in modes that hold 0.73% of the heat capacity. Half is carried by phonons that are faster than 2.4 km/s, and half by those that live longer than 1.9 ps. These medians follow whichever modes still carry the heat, so more scattering can raise them. Those figures are of the mean over directions. In the worst one, half of the heat is carried by modes that hold 0.09% of the heat capacity, and the carriers' velocities have a median component that way of 2.2 km/s, and their lifetimes a median of 4.0 ps. In the best, those are 1.3%, 2.1 km/s and 0.59 ps.", "By frequency, in steps of 100 cm⁻¹ from zero, the shares of the heat are 66, 9, 4, 4, 4 and 10%, with 3% above 600. By branch, counted from the lowest at each wavevector, the first 6 carry 18, 18, 13, 2, 8 and 1%, and the other 102 together 40%.", "These are the 8 modes with the largest shares of the heat on this mesh of 165 wavevectors, each with its number of equivalent wavevectors, its frequency, speed and lifetime, and their joint share: branch 1 at q = (0, 0, 1/5), ×2, 16 cm⁻¹, 2.4 km/s, 36 ps, 4.9%; branch 2 at q = (0, 1/11, 0), ×2, 21 cm⁻¹, 2.7 km/s, 15 ps, 3.6%; branch 3 at q = (0, 1/11, 0), ×2, 50 cm⁻¹, 5.2 km/s, 3.9 ps, 3.3%; branch 3 at q = (0, 1/11, 1/5), ×4, 54 cm⁻¹, 4.6 km/s, 2.9 ps, 3.1%; branch 3 at q = (0, 0, 1/5), ×2, 28 cm⁻¹, 4.0 km/s, 7.3 ps, 2.7%; branch 2 at q = (1/3, 0, 0), ×2, 23 cm⁻¹, 2.4 km/s, 12 ps, 2.7%; branch 2 at q = (0, 0, 1/5), ×2, 17 cm⁻¹, 2.5 km/s, 15 ps, 2.3%; branch 5 at q = (1/3, 0, 1/5), ×4, 53 cm⁻¹, 3.9 km/s, 2.5 ps, 2.1%. The modes nearest Γ also stand for the longer waves that the mesh misses, so their shares, and those of the lowest frequencies, depend on the mesh. The four-phonon rates are sampled at random, so the lifetime and share of a mode that is scattered mostly that way can be far off.", "It would be 19% higher without four-phonon scattering, the same with one isotope of each element, and 1% lower by relaxation times, which treat every collision as resisting the flow. Tunnelling between modes gives 50% of it, or 0.69 W/(m K), which is left out of the shares of the heat above. Our own correction for the longest sound waves, which phono3py's mesh samples poorly, gives 8% of the conductivity. In grains of 100 nm, whose walls scatter every phonon, it is 1.30 W/(m K), or 94% as much. That includes 0.69 W/(m K) of tunnelling, which was calculated again with the walls' scattering added to the modes' widths. Of the heat in those grains, tunnelling aside, half is carried below 61 cm⁻¹ and nine tenths below 518, and the lowest three branches carry 44%. With tunnelling, the conductivity within such a grain is 0.98 W/(m K) along a, 2.02 along b and 0.91 along c. Tunnelling isn't calculated again for the mean values without four-phonon scattering and with one isotope of each element, but is held at 0.69 W/(m K).", "By the fitted force constants, the lowest optical mode at Γ is 52 cm⁻¹, moving the atoms mostly along c, with 50% of its kinetic energy on Cd, 34% on F and 10% on Al; and the lowest mode of the waves that double the cell, at q = (1/2, 0, 0), is 33 cm⁻¹, moving the atoms mostly along b, with 46% of its kinetic energy on Cd and 38% on F. Under 40 cm⁻¹ the fit can be off by tens of cm⁻¹, and can hide a weak instability. A mode can be low because its atoms are heavy, so these shares needn't show which atom is held most loosely.", "At 600 K its phonons are strongly damped. Heat then also shifts their frequencies, which is left out, and can change the value by a third or more.", "A separate calculation of its harmonic spectrum, by frozen waves, found no imaginary mode at its own wavevectors."]}, "run_times": {"this_property": ["Drawing of randomly displaced supercells: 3 s on 4 vCPUs (AMD EPYC).", "r²SCAN single point, 44 runs: from 7 s (108 atoms, 4 k-points) to 36 s (180 atoms, 4 k-points) on 16 vCPUs, summing to 13 min.", "r²SCAN DFPT permittivity and Born charges with their ground state (36 atoms, 20 k-points, further k-points of its own for the field's response): 25 s on 16 vCPUs (AMD EPYC).", "phono3py and FourPhonon, phonon Boltzmann transport with three-phonon scattering and randomly sampled four-phonon processes, after a fit of force constants to given forces (36 atoms, 165 three-phonon q-points): 9.8 min on 16 vCPUs (AMD EPYC).", "Together these used 6.2 vCPU-hours."]}}